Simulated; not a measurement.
{"formula": "CuCd2GaSe4", "space_group": "I-42m", "property": "band gap", "method": {"name": "HSE06, without phonons or spin–orbit coupling, but for the values that name the coupling", "program": "dft", "known_error": "In our tests on 80 compounds of Cu or Ag, HSE06 missed the measured gap by 0.35 eV on average, and was usually too narrow."}, "values": {"band_gap_eV": 1.37, "gap_type": "direct", "valence_top_at": "Γ", "conduction_bottom_at": "Γ", "least_direct_gap_eV": 1.37, "band_gap_with_spin_orbit_eV": 1.34}, "structure": {"cell": {"a": 5.804, "c": 11.775}, "sites": [["Cu", "2a", 0, 0, 0], ["Cd", "4d", 0, 0.5, 0.25], ["Ga", "2b", 0, 0, 0.5], ["Se", "8i", 0.2499, 0.2499, 0.3895]], "relaxed_in": "r²SCAN+rVV10", "starting_structure": "a calculated one from the Materials Project"}, "ground_state": {"method": "r²SCAN+rVV10", "program": "dft", "energy_above_hull_meV_per_atom": 21, "band_gap_eV": 0.56, "magnetic_order": "none"}, "notes_on_the_results": {"notes": ["The gap with spin–orbit coupling is HSE06's, less the 0.03 eV that the coupling takes from the gap in r²SCAN on this structure."]}, "run_times": {"this_property": ["HSE06 single point (8 atoms, 75 k-points): 33 s on 16 vCPUs (AMD EPYC).", "r²SCAN single point, 2 runs (8 atoms): 9 s (75 k-points) and 9 s (200 k-points) on 4 vCPUs (AMD EPYC).", "r²SCAN single point with band energies, 2 runs (8 atoms, 147 k-points): 8 s (bands at 3 k-points) and 19 s (bands at 70 k-points) on 4 vCPUs (AMD EPYC).", "r²SCAN+SOC single point with band energies (8 atoms, 75 k-points, with a search for the band edges): 65 s on 16 vCPUs (AMD EPYC).", "Together these used 29 vCPU-minutes.", "Of these, the runs added for a study of the band edges with spin–orbit coupling used 20 vCPU-minutes."]}}